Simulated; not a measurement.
{"material": "Pnma SrHfO₃(010) on Fm-3m Pt(100)", "what": "A dielectric film's permittivity, and the inverse capacitance of its ideal interface, calculated in r²SCAN+rVV10", "check_against_measurements": "The interface capacitance from this method failed its check against measurements, so it is only an ideal, abrupt interface's and shouldn't be taken for a real device's. On six measured capacitors it did worse than guessing, being about 60 m²/F too low for two of amorphous Al₂O₃, for which sapphire stood in, and from 7 too low to 9 too high for the others. The permittivities were far better than guessing, but also missed the bars that were set beforehand: the static one through a few crystals with soft modes, and the electronic one narrowly.", "cell": {"method": "Both lattices are from r²SCAN+rVV10 in VASP, and the electrode is strained to fit the film. This is the pair's smallest fit, whose faces needn't be those that would grow. The learned potential PET-MAD, with D3's dispersion, relaxed 32 placings and chose the endings and how the two lie. r²SCAN+rVV10 in our DFT code then relaxed the stack to 0.01 eV/Å, within any symmetry that it nearly had, and with the electrode's last 3 Å held where that potential left it. The DFT runs have no spin. It wasn't searched for unstable modes, and nothing tests whether the two would react.", "film": {"bulk_lattice_lengths_A": [5.779, 8.146, 5.761], "atoms": 70, "thickness_between_outer_atoms_A": 26.5, "plane_at_the_interface_before_relaxing": "2 Hf and 2 O"}, "electrode": {"bulk_lattice_lengths_A": [3.935, 3.935, 3.935], "atoms": 20, "thickness_between_outer_atoms_A": 7.4, "plane_at_the_interface_before_relaxing": "4 Pt", "strain_in_the_plane": "+3.8% and +3.5%"}, "shortest_distance_across": "2.08 Å, from the electrode's Pt to the film's O"}, "definitions": "The permittivity is along the film's normal. For a film of thickness t, 1/C per area is t/(ε ε₀) plus this one interface's inverse capacitance, and a capacitor's other interface adds its own. t counts from where the film would begin if all its atoms had the density of its middle, and each Å by which that plane is moved into the film adds 11.29/ε m²/F. A negative value only means that the film acts thinner than t. The added oxide thickness is the same quantity in Å of SiO₂. The electrode's imperfect screening is included. A small part of that, the Fermi level's rise within its bands, was worked out from its levels outside the program. Here t counts from 0.93 Å above the electrode's highest atom. Our DFT code's own output counts t from the input's dielectric_boundary, midway between the two sides, and lacks that small part, so it prints another value.", "with_relaxed_ions": {"method": "r²SCAN+rVV10, on 5×5 k-points with 0.15 eV of Gaussian smearing. A charged sheet over the film draws in 3×10¹² electrons per cm², and the values come from a straight line through the potential's change in the film. The ions relax in its field, at 0 K, with the film free along its normal and in shear but clamped in its plane. Constant forces cancel those that the first relaxation left.", "program": "Our DFT code (PAW, 500 eV)", "known_error": "The permittivity was a median of 4% from measurements at room temperature, on 39 crystals, but four of the five measured above 30 came out 18 to 110% too high. The inverse capacitance failed its check, and in trials on about 40 stacks a thicker film, a tighter relaxation or an electrode's finer k-mesh moved it by up to 0.8 m²/F, but for one that then fell into another structure.", "errors_from_the_lines_bend_and_any_leak_alone": {"permittivity": 0.2, "inverse_capacitance_m2_per_F": 0.04}, "static_permittivity": 28.6, "inverse_interface_capacitance_m2_per_F": -0.1, "added_oxide_thickness_A": 0.0}, "with_frozen_ions": {"method": "r²SCAN+rVV10, on 5×5 k-points with 0.15 eV of Gaussian smearing. A charged sheet over the film draws in 3×10¹² electrons per cm², and the values come from a straight line through the potential's change in the film. The ions are frozen.", "program": "Our DFT code (PAW, 500 eV)", "known_error": "The permittivity was 5% too high on average, against 36 measured crystals. This inverse capacitance wasn't compared with measurements. A k-mesh twice as fine moved it by up to 0.3 m²/F on ten electrodes. VASP repeated it within 0.5 on five of the six stacks that had a value in both codes.", "errors_from_the_lines_bend_and_any_leak_alone": {"permittivity": 0.008, "inverse_capacitance_m2_per_F": 0.08}, "electronic_permittivity": 4.09, "inverse_interface_capacitance_m2_per_F": -2.5, "added_oxide_thickness_A": -0.9}, "bulk_crystal": {"method": "The dielectric response of the film's bulk crystal in r²SCAN+rVV10, along the film's normal, at 0 K and in a fixed cell", "program": "our DFT code", "known_error": "Against measurements, the electronic value was 5% too high on average (41 crystals). The static one was a median of 5% off (43), but up to 60% too high where a mode is soft, and over three times too high in rutile.", "pressure_at_this_lattice_GPa": -0.3, "static_permittivity": 29.0, "electronic_permittivity": 4.09}, "structure": {"about": "As relaxed above. The first 70 atoms are the film's.", "cell_in_the_plane_A": [[5.761, 0.0], [0.0, 5.779]], "symbols": "Sr Sr O O O O Hf Hf O O Sr Sr O O O O Hf Hf O O Sr Sr O O O O Hf Hf O O Sr Sr O O O O Hf Hf O O Sr Sr O O O O Hf Hf O O Sr Sr O O O O Hf Hf O O Sr Sr O O O O Hf Hf O O Pt Pt Pt Pt Pt Pt Pt Pt Pt Pt Pt Pt Pt Pt Pt Pt Pt Pt Pt Pt", "positions_A": "3.00 0.21 41.85; 5.65 3.10 41.85; 3.23 2.74 42.00; 5.42 5.63 42.00; 1.17 1.72 40.23; 1.72 4.61 40.23; 0.02 0.02 40.00; 2.87 2.91 40.00; 4.58 4.08 39.73; 4.06 1.19 39.73; 2.90 5.62 37.91; 5.74 2.73 37.91; 2.51 2.97 37.93; 0.38 0.08 37.93; 4.13 1.25 36.18; 4.52 4.14 36.18; 2.89 2.89 35.89; 0.00 0.00 35.89; 1.64 4.53 35.60; 1.25 1.64 35.60; 2.85 0.15 33.85; 0.03 3.04 33.85; 3.28 2.80 33.85; 5.36 5.69 33.85; 1.25 1.63 32.12; 1.63 4.52 32.12; 0.00 0.00 31.82; 2.88 2.89 31.82; 4.51 4.14 31.52; 4.13 1.25 31.52; 2.92 5.62 29.79; 5.73 2.73 29.79; 2.48 2.97 29.78; 0.41 0.08 29.78; 4.13 1.25 28.05; 4.51 4.14 28.05; 2.88 2.89 27.75; 0.00 0.00 27.75; 1.63 4.52 27.45; 1.25 1.63 27.45; 2.85 0.15 25.71; 0.03 3.04 25.71; 3.29 2.80 25.72; 5.36 5.69 25.72; 1.25 1.63 23.98; 1.63 4.52 23.98; 0.00 0.00 23.68; 2.88 2.89 23.68; 4.51 4.14 23.38; 4.13 1.25 23.38; 2.91 5.62 21.64; 5.73 2.74 21.64; 2.49 2.97 21.65; 0.40 0.09 21.65; 4.13 1.25 19.89; 4.51 4.14 19.89; 2.87 2.88 19.61; 0.01 5.77 19.61; 1.64 4.53 19.34; 1.25 1.64 19.34; 2.90 0.08 17.57; 5.75 2.97 17.57; 3.26 2.85 17.57; 5.39 5.74 17.57; 1.41 1.49 16.05; 1.47 4.38 16.05; 0.08 0.02 15.58; 2.80 2.91 15.58; 4.35 4.32 15.47; 4.30 1.43 15.47; 4.32 4.34 6.00; 0.00 2.89 7.80; 4.32 4.34 9.59; 5.73 2.89 11.43; 4.33 4.33 13.39; 1.44 4.34 6.00; 2.88 2.89 7.80; 1.44 4.33 9.61; 2.93 2.89 11.41; 1.44 4.34 13.23; 4.32 1.45 6.00; 0.00 0.00 7.80; 4.32 1.45 9.59; 5.71 0.00 11.41; 4.32 1.44 13.39; 1.44 1.45 6.00; 2.88 0.00 7.80; 1.44 1.45 9.61; 2.91 0.00 11.43; 1.44 1.45 13.23"}, "run_times": ["structure search with the learned potential PET-MAD and D3 (90 atoms): 112 s on 16 vCPUs (AMD EPYC).", "r²SCAN+rVV10 relaxation of the stack in our DFT code (90 atoms): 474 s on 16 vCPUs (AMD EPYC).", "r²SCAN+rVV10 gating of the stack with frozen ions in our DFT code (90 atoms): 535 s on 16 vCPUs (AMD EPYC).", "r²SCAN+rVV10 gating of the stack with relaxed ions in our DFT code (90 atoms): 1,775 s on 32 vCPUs (AMD EPYC).", "r²SCAN+rVV10 dielectric response of the bulk crystal in our DFT code (20 atoms): 150 s on 16 vCPUs (AMD EPYC)."]}